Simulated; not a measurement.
{"step": "CuI* + H* → Cu* + HI*", "face": "θ-CuAl₂(001)", "about": "Part of a network of reactions for the thermal atomic layer deposition of CuAl2 on itself. The slab was cut from the crystal at rev-vdW-DF2's lattice (a = 6.044, c = 4.870 Å), and is 7.1 Å thick, with its lowest 55% of atoms held and Al outermost. In rev-vdW-DF2 it had the lowest surface energy of 29 endings of 9 low-index faces that aren't polar, each in its smallest cell, at chemical potentials midway between those of the film's equilibria with its two neighbouring solids. In rev-vdW-DF2's tests of this slab with Cl, CO and an adatom, a finer k-mesh than the energies' moved an energy of adsorption by up to 0.07 eV (5.8%), a wider cell (where the site was the same) by 0.02 eV (1.8%), and more held layers by 0.10 eV (8.0%), where the percentages are of those energies' mean size. The film is taken to be this form of the crystal, though it may grow in another, or be amorphous.", "method": "Plane-wave PAW DFT in our DFT code. rev-vdW-DF2 made the structures and vibrations, from starts that learned potentials proposed, and r²SCAN+rVV10, optB88-vdW and RPBE are single points on those structures. optB88-vdW is close kin to rev-vdW-DF2, so their agreement shows little, and RPBE has no dispersion, so it binds large fragments too weakly. A star marks what is adsorbed. Each fragment is alone in its cell on a clean face, where a film that grows is crowded and rough. Energies are electronic, with no zero-point energy unless they say so. The slab is Al64Cu24, with its lowest 48 atoms held, in a cell of 1.46 nm² by 22.5 Å, with a dipole correction. Its k-mesh is 3×3 for structures and 3×3 for energies, which are extrapolated from a Gaussian smearing of 0.2 eV. Each energy had a search for lower electronic states. rev-vdW-DF2's also tested for a magnet, and the other methods have spin only where it found one. Wavenumbers are with the slab held still, so by the reduced mass the stretch of a bond to one of its atoms is too low, by up to about half where that atom is much the lighter. Reactants and products are each at their lowest found, and apart, from runs that aren't among those timed here. For a metal complex that any cycle doses, a whole silane, H2, O2, O3 and N2O, that is only among the forms in which it lands from the gas. Atoms count as bonded within 1.22 times the sum of their covalent radii plus 0.1 Å, and hollows of different stacking aren't told apart.", "search": "The learned potential PET-MAD began 36 scans and 80 guesses with the bonds half made, and refined the lowest. Another learned potential climbed from 32 copies of the lowest tops. DFT tried 2 of the lowest paths, and a lower one may exist. Moves between sites and conformers are taken to be faster than the step. One calculator jumped between all these structures, which is the likely cause of any warning on its trajectory's energy.", "known_errors": ["Against 15 barriers of small molecules on Ru, Rh, Ir and NiAl, derived from measurements (three are those of functionals that match molecular beams, one of them RPBE), the mean absolute error was 0.41 eV (46% of the mean size) in rev-vdW-DF2, 0.50 (55%) in r²SCAN+rVV10, 0.35 (39%) in optB88-vdW and 0.16 (18%) in RPBE. On average rev-vdW-DF2 put the 7 from the gas 0.56 eV (77%) too low, the 5 splittings on the surface 0.29 eV (31%) too low and the 3 recombinations 0.28 eV (22%) too high. In rev-vdW-DF2, 29 differences between them of over 0.2 eV (0.87 on average) were 58% off, and 86% had the right sign. So rev-vdW-DF2 missed our pass mark (0.2 eV and 25%, with differences under 50% off and 85% right in sign). RPBE met it. Trends between faces are barely tested. No measured case had a halogen, a precursor or a large ligand, or was on Mo or a silicide.", "In all 26 whole reactions that were checked against tabulated enthalpies (of metal halides, carbonyls and RuO₄), all four methods put the way from the gaseous precursor to the film too far uphill, by a mean 1.6 to 1.9 eV a molecule (47% to 57% of the mean size). Their spread doesn't show this error, and how it's shared among the steps is unknown.", "A random 162 steps were searched again on PET-MAD alone, about three times as hard and from another seed. In rev-vdW-DF2 its top was over 0.1 eV lower (about 14% of a typical barrier) in 24, and that much higher in 11. Only 10 of the lower ones were converged saddles that lead to the products, and those were at most 0.5 eV lower.", "As a test of the program alone, VASP made r²SCAN+rVV10 single points on the same structures for 1099 steps of smaller fragments without spin. Its barriers differed from our DFT code's by a mean 0.004 eV (0.6% of their mean size), and by at most 0.03."], "outcome": "On the lowest proposed path DFT couldn't converge this step's saddle, so the barrier is only an estimate, which may be too high or too low. The top is no stationary point: DFT relaxed it with its reacting coordinates held where PET-MAD's path was highest, and with springs on any other bond within the adsorbate that was about to part. ", "reaction_energy_eV": {"rev-vdW-DF2": 1.69, "r²SCAN+rVV10": 1.66, "optB88-vdW": 1.74, "RPBE": 1.73, "range": "0.08 eV, 5% of their mean size (0.08 eV without RPBE)", "signs": "agree"}, "in_rev-vdW-DF2": {"apart": {"CuI*": "Cu to 4 Al and 1 Cu; I to 1 Al", "H*": "H to 1 Al", "Cu*": "Cu to 4 Al and 2 Cu", "HI*": "no bond to the slab"}, "at_the_top": {"bonds_to_the_slab_Å": {"Cu1–Cu(s)": [2.43], "Cu1–Al(s)": [2.49, 2.5, 2.5, 2.5]}, "own_bonds_Å": {"I2–H3": 1.7}, "bader_charge_e": -1.14, "bader_charges_e": {"Cu1": -0.98, "I2": -0.08, "H3": -0.08}, "work_function_eV": {"clean": 4.06, "with_it": 4.37}, "d_band_centre_of_the_bonded_atoms_when_clean_eV": -3.8, "largest_move_of_a_slab_atom_Å": 0.29, "wavenumbers_cm-1": "12 16 27 120 124 153 197 230 1548"}}, "doubts": ["Some of these results are doubtful; see the notes after them."], "notes_on_the_results": {"doubts": ["Cu* moves distant atoms of the slab by up to 0.63 Å, so its energy may include a change of the face itself."]}, "run_times": ["a search for a fragment's poses with the learned potential PET-MAD (90 atoms): 258 s on 16 vCPUs (AMD EPYC).", "a search for a step's saddles with the learned potential PET-MAD (91 atoms): 2,320 s on 16 vCPUs (AMD EPYC).", "rev-vdW-DF2 search for a saddle and its ends in our DFT code, with the learned potential PET-MAD choosing the steps (91 atoms): 6,928 s on 16 vCPUs (AMD EPYC).", "rev-vdW-DF2 relaxation of a slab in our DFT code (88 atoms): 45 s on 16 vCPUs (AMD EPYC).", "rev-vdW-DF2 single point on a slab in our DFT code, with a search for lower electronic states, 3 runs (88 to 91 atoms): 23 to 305 s each on 16 vCPUs (AMD EPYC).", "r²SCAN+rVV10 single point on a slab in our DFT code, with a search for lower electronic states, 2 runs (88 to 91 atoms): 96 to 183 s each on 16 vCPUs (AMD EPYC).", "optB88-vdW single point on a slab in our DFT code, with a search for lower electronic states, 2 runs (88 to 91 atoms): 29 to 56 s each on 16 vCPUs (AMD EPYC).", "RPBE single point on a slab in our DFT code, with a search for lower electronic states, 2 runs (88 to 91 atoms): 28 to 45 s each on 16 vCPUs (AMD EPYC).", "searches for saddles and their ends with a learned potential, and not DFT (91 atoms): 27 s on one shared H100.", "rev-vdW-DF2 force constants of an adsorbate by finite differences in our DFT code (91 atoms): 396 s on 16 vCPUs (AMD EPYC)."]}